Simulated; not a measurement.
{"formula": "HfRhP", "space_group": "P2_1/m", "property": "Bader charges", "method": {"name": "r²SCAN, with Bader's analysis of the density", "program": "our DFT code", "known_error": "In our tests on over 100 crystals, our DFT code's and VASP's mean charges of an element differed by 0.01 e in the median, and by about 0.3 e at most, in perchlorates, where our DFT code's match a calculation with all the electrons."}, "notes": ["Sites are numbered by element in the order of the structure's list, and are given only where an element's atoms differ by 0.05 e or more.", "A Bader charge is not an oxidation state: in a salt it's usually smaller, and in an alloy it also counts how the atoms share the space.", "Our own script averages the atoms' charges, and gives any maximum of the density on a bond between two like atoms of a non-metal or metalloid to those atoms.", "Electrons between the atoms, as in an electride, count as an atom's unless the density has a maximum there.", "The values leave out spin–orbit coupling."], "caution": "The crystal's structure or ground state is in some doubt; see the notes after the results.", "structure": {"cell": {"a": 6.437, "b": 3.787, "c": 11.063, "beta": 90.28}, "sites": [["Hf", "2e", 0.0309, 0.25, 0.2103], ["Hf", "2e", 0.5318, 0.25, 0.1196], ["Hf", "2e", 0.6557, 0.25, 0.4208], ["Rh", "2e", 0.0103, 0.25, 0.5929], ["Rh", "2e", 0.1476, 0.25, 0.9575], ["Rh", "2e", 0.6271, 0.25, 0.7066], ["P", "2e", 0.2423, 0.25, 0.4185], ["P", "2e", 0.2642, 0.25, 0.7503], ["P", "2e", 0.7556, 0.25, 0.9159]], "relaxed_in": "r²SCAN", "starting_structure": "a calculated one from the Alexandria database"}, "values": {"mean_charges_e": {"Hf": 1.74, "Rh": -0.64, "P": -1.1}, "charges_of_unlike_sites_e": {"Rh1": -0.57, "Rh2": -0.67, "Rh3": -0.68, "P1": -0.98, "P2": -1.19, "P3": -1.13}, "mean_basin_volumes_Å3": {"Hf": 12.6, "Rh": 16.2, "P": 16.1}}, "ground_state": {"method": "r²SCAN", "program": "our DFT code", "energy_above_hull_meV_per_atom": 16, "magnetic_order": "none"}, "notes_on_the_results": {"notes": ["The remaining notes are on the crystal's structure and ground state.", "The crystal lies 16 meV per atom above another structure of this formula, one built by analogy with a form of ZrRhP, in space group Pnma."]}, "run_times": {"this_property": ["Our DFT code, r²SCAN single point with Bader charges (18 atoms, 336 k-points): 53 s on 16 vCPUs (Intel Xeon)."]}}